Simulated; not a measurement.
{"formula": "Tl2RuW3O12", "space_group": "C2/m", "property": "Bader charges", "method": {"name": "r²SCAN, with Bader's analysis of the density", "program": "our DFT code", "known_error": "In our tests on over 100 crystals, our DFT code's and VASP's mean charges of an element differed by 0.01 e in the median, and by about 0.3 e at most, in perchlorates, where our DFT code's match a calculation with all the electrons."}, "notes": ["Sites are numbered by element in the order of the structure's list, and are given only where an element's atoms differ by 0.05 e or more.", "A Bader charge is not an oxidation state: in a salt it's usually smaller, and in an alloy it also counts how the atoms share the space.", "Our own script averages the atoms' charges, and gives any maximum of the density on a bond between two like atoms of a non-metal or metalloid to those atoms.", "The values leave out spin–orbit coupling.", "The remaining notes are on the crystal's structure and ground state.", "The magnetic orders were compared without spin–orbit coupling, which is strong on Ru, and can change which is lowest.", "r²SCAN can choose the wrong magnetic order, or give one to a crystal that really has none."], "caution": "The crystal's structure or ground state is in some doubt; see the notes after the results.", "values": {"mean_charges_e": {"Tl": 0.87, "Ru": 2.04, "W": 3.17, "O": -1.11}, "charges_of_unlike_sites_e": {"O1": -1.07, "O2": -1.14, "O3": -1.15, "O4": -1.06}, "mean_basin_volumes_Å3": {"Tl": 33.0, "Ru": 10.4, "W": 8.6, "O": 13.9}}, "structure": {"cell": {"a": 12.51, "b": 7.258, "c": 7.243, "beta": 124.84}, "sites": [["Tl", "4i", 0.3416, 0, 0.6331], ["Ru", "2a", 0, 0, 0], ["W", "2c", 0, 0, 0.5], ["W", "4e", 0.25, 0.25, 0], ["O", "4i", 0.0628, 0, 0.32], ["O", "4i", 0.3111, 0, 0.0559], ["O", "8j", 0.1281, 0.1836, 0.6898], ["O", "8j", 0.1284, 0.1877, 0.0632]], "relaxed_in": "r²SCAN", "starting_structure": "a calculated one from the Alexandria database"}, "ground_state": {"method": "r²SCAN", "program": "our DFT code", "energy_above_hull_meV_per_atom": 54, "magnetic_order": "antiferromagnetic"}, "notes_on_the_results": {"notes": ["The remaining notes are on the crystal's structure and ground state.", "The crystal's relaxation began in space group R-3m with 18 atoms in the primitive cell, and didn't keep that symmetry.", "The ground state's band edges weren't searched for again with spin–orbit coupling, so its gap with that may be too wide.", "Without a U, the gap in r²SCAN of a compound with moments on an open d shell can be several times too narrow."]}, "run_times": {"this_property": ["Our DFT code, r²SCAN single point with Bader charges (36 atoms, 75 k-points, spin-polarised): 73 s on 16 vCPUs (Intel Xeon)."]}}